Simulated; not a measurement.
{"formula": "AlPS4", "space_group": "P222", "property": "Pockels effect", "method": {"name": "r²SCAN perturbation theory for χ⁽²⁾, the Raman tensors and the Born charges, and r²SCAN+rVV10 finite displacements for the vibrations at Γ, in a clamped cell at 0 K and at low optical frequency", "program": "The DFT code, with our own scripts for combining those by Veithen, Gonze and Ghosez's formula", "known_error": "In our tests on ten bulk crystals with gaps over 1.5 eV in r²SCAN, a main entry was typically 16% from the measured one and 0.6 to 1.3 times it, but three or four times off against films of AlN and GaN, and other entries were rougher."}, "notes": ["r is in Voigt's notation, with x, y and z along a, b and c. Symmetry gives the entries that aren't listed, and all change sign in the inverted crystal.", "Each largest value is over all polarisations of the light and directions of the field. The field's sense, which isn't given, is the one that makes r positive, and its parts' signs follow that.", "A field E changes the refractive index n by −n³rE/2.", "The remaining notes are on the crystal's structure and ground state.", "A real form can lie above another if it is made at high pressure or temperature. DFT can also misrank two forms, as r²SCAN puts rutile above anatase, and hcp Co above bcc.", "The gap in r²SCAN+rVV10 is typically 20 to 30% too narrow, by our tests."], "caution": "The crystal's structure or ground state is in some doubt; see the notes after the results.", "structure": {"cell": {"a": 5.639, "b": 5.643, "c": 9.51}, "sites": [["Al", "1a", 0, 0, 0], ["Al", "1f", 0.5, 0, 0.5], ["P", "1b", 0.5, 0, 0], ["P", "1h", 0.5, 0.5, 0.5], ["S", "4u", 0.275, 0.2076, 0.8816], ["S", "4u", 0.2889, 0.2761, 0.3838]], "relaxed_in": "r²SCAN+rVV10", "starting_structure": "a measured one from the Crystallography Open Database"}, "values": {"largest_r_pm_per_V": 0.39, "largest_n3r_pm_per_V": 2.82, "largest_n3r_over_the_permittivity_along_the_field_pm_per_V": 0.52, "of_the_largest_r": {"light_polarised": "at θ = 45° from z and φ = 0° from x", "field": "along b", "electrons_part_pm_per_V": 0.21, "ions_part_pm_per_V": 0.18, "clamped_permittivity_along_the_field": 5.41, "vibrations_that_give_most": [{"frequency_cm-1": 450, "part_pm_per_V": 0.18, "kinetic_energy": "44% on Al, 32% on S and 24% on P"}, {"frequency_cm-1": 144, "part_pm_per_V": 0.17, "kinetic_energy": "69% on S and 27% on Al"}, {"frequency_cm-1": 342, "part_pm_per_V": -0.08, "kinetic_energy": "72% on S, 17% on Al and 11% on P"}]}, "r_pm_per_V": {"r52": 0.39, "r41": 0.16, "r63": 0.12}, "electrons_parts_pm_per_V": {"r52": 0.21, "r41": 0.2, "r63": 0.19}, "ions_parts_pm_per_V": {"r52": 0.18, "r41": -0.05, "r63": -0.07}, "refractive_indices_for_light_polarised": {"along a": 1.967, "along b": 1.992, "along c": 1.897}}, "ground_state": {"method": "r²SCAN+rVV10", "program": "dft", "energy_above_hull_meV_per_atom": 23, "magnetic_order": "none"}, "notes_on_the_results": {"notes": ["The electrons' response keeps r²SCAN's own gap, which is about 3.1 eV on its k-mesh, though a mesh can miss the band edges. The cell is clamped, as above its acoustic resonances, so the part that a piezoelectric strain adds is left out.", "The product n³r is largest for about the same light and field as r.", "The ratio of n³r to the clamped permittivity along the field is largest for about the same light and field as r.", "The remaining notes are on the crystal's structure and ground state.", "Its volume ends 5% larger than in the measured structure from which it began, which is beyond the usual error.", "The crystal lies 23 meV per atom above another structure of this formula, one built by analogy with a form of GaPS₄, in space group P2_1/c."]}, "run_times": {"this_property": ["r²SCAN DFPT Raman tensors and χ⁽²⁾ with their ground state (12 atoms, 18 k-points, 48-point k-mesh for the density and further k-points of its own for the field's response): 42 s on 16 vCPUs (AMD EPYC).", "r²SCAN+rVV10 finite-difference Γ-point phonons with their ground state (12 atoms, 36 k-points): 50 s on 16 vCPUs (AMD EPYC).", "r²SCAN DFPT permittivity and Born charges with their ground state (12 atoms, 36 k-points, further k-points of its own for the field's response): 18 s on 16 vCPUs (AMD EPYC).", "Together these used 29 vCPU-minutes."]}}